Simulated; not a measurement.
{"formula": "CdS", "space_group": "P6_3mc", "property": "Seebeck coefficient against doping and temperature", "of": {"carriers": "electrons"}, "method": {"name": "Boltzmann equation at a constant relaxation time, on r²SCAN's bands with spin–orbit coupling and without rVV10", "program": "The DFT code and BoltzTraP2 26.3.1", "known_error": "In our only tests with gaps over 1 eV in r²SCAN, on three oxides and TiCoSb, whose gaps reach 2.2 eV, it fell short of all 14 measured coefficients, typically by a third. Our checks add no k-points between the lines that a note describes, so a value can occasionally be off by several times what they show, above all where many bands cross near an edge, as in a supercell."}, "notes": ["Each mass is that of one parabolic band with as many electrons and the same conductivity or Seebeck coefficient.", "The values without an axis are for grains of all orientations side by side.", "While one sign of carrier conducts, the coefficient depends on how the relaxation time changes with energy, and not on its length. The second set of values has scattering in proportion to the density of states, which in doped crystals missed measurements by more, nearly always falling short, and sometimes had the wrong sign.", "The highest power factor is sought among the dopings of 10¹⁷ to 10²¹ per cm³ that give the coefficient the carriers' own sign, and leave the Fermi level within 0.5 eV of the gap.", "Doping only moves the Fermi level in the static crystal's bands, which is crude at 10²¹ per cm³. Phonon drag and polarons are left out, and whether the crystal can be so doped or so heated isn't calculated.", "The remaining notes are on the crystal's structure and ground state.", "A crystal with this formula and space group has been made, but this one began from another, predicted structure, and needn't have the same arrangement of atoms.", "The gap in r²SCAN+rVV10 is typically 20 to 30% too narrow, by our tests."], "values": {"net_doping_per_cm3": [1e+18, 1e+19, 1e+20, 1e+21], "seebeck_coefficient_microvolt_per_K": {"300 K": [-261, -99, -26, null], "600 K": [-352, -169, -53, null], "900 K": [-408, -219, -79, null]}, "seebeck_coefficient_with_scattering_by_density_of_states_microvolt_per_K": {"300 K": [-214, null, -8, null], "600 K": [-298, -120, -19, null], "900 K": [-349, -162, -32, null]}, "seebeck_coefficient_by_axis_microvolt_per_K": {"a": {"300 K": [-261, -99, -27, null], "600 K": [-352, -169, -53, null], "900 K": [-408, -219, -79, null]}, "c": {"300 K": [-261, null, null, null], "600 K": [-352, -170, null, null], "900 K": [-409, -220, null, null]}}, "conductivity_over_relaxation_time_1e18_per_ohm_m_s": {"300 K": [0.17, 1.6, 12, null], "600 K": [0.15, 1.5, 11, null], "900 K": [0.14, 1.4, 11, null]}, "conductivity_over_relaxation_time_by_axis_1e18_per_ohm_m_s": {"a": {"300 K": [0.16, 1.5, 12, null], "600 K": [0.15, 1.5, 11, null], "900 K": [0.14, 1.4, 11, null]}, "c": {"300 K": [0.17, 1.6, null, null], "600 K": [0.16, 1.5, null, null], "900 K": [0.15, 1.4, null, null]}}, "undoped_seebeck_coefficient_microvolt_per_K": {"900 K": -684}, "undoped_seebeck_coefficient_with_scattering_by_density_of_states_microvolt_per_K": {"900 K": -872}, "undoped_seebeck_coefficient_by_axis_microvolt_per_K": {"a": {"900 K": -656}, "c": {"900 K": -739}}, "undoped_conductivity_over_relaxation_time_1e18_per_ohm_m_s": {"900 K": 0.00035}, "undoped_conductivity_over_relaxation_time_by_axis_1e18_per_ohm_m_s": {"a": {"900 K": 0.00035}, "c": {"900 K": 0.00034}}, "undoped_carriers_of_each_sign_per_cm3": {"900 K": 2100000000000000.0}, "fermi_level_above_the_conduction_band_bottom_eV": {"300 K": [-0.01, 0.09, 0.4, null], "600 K": [-0.08, 0.07, 0.39, null], "900 K": [-0.17, 0.03, 0.37, null]}, "conductivity_mass_in_electron_masses": {"300 K": [0.17, 0.18, 0.24, null], "600 K": [0.18, 0.19, 0.25, null], "900 K": [0.2, 0.2, 0.25, null]}, "seebeck_mass_in_electron_masses": {"300 K": [0.16, 0.17, 0.19, null], "600 K": [0.17, 0.17, 0.19, null], "900 K": [0.17, 0.18, 0.2, null]}, "highest_power_factor_over_relaxation_time_1e10_W_per_m_K2_s": {"300 K": 1.6, "600 K": null, "900 K": 7.9}, "doping_at_that_power_factor_per_cm3": {"300 K": 5e+18, "600 K": null, "900 K": 3e+19}, "seebeck_coefficient_at_that_power_factor_microvolt_per_K": {"300 K": -135, "600 K": null, "900 K": -134}, "gap_of_these_bands_eV": 1.59}, "structure": {"cell": {"a": 4.139, "c": 20.245}, "sites": [["Cd", "2a", 0, 0, 0], ["Cd", "2b", "1/3", "2/3", 0.1665], ["Cd", "2b", "1/3", "2/3", 0.8332], ["S", "2a", 0, 0, 0.1252], ["S", "2b", "1/3", "2/3", 0.2917], ["S", "2b", "1/3", "2/3", 0.9584]], "relaxed_in": "r²SCAN+rVV10", "starting_structure": "a calculated one from the Alexandria database"}, "ground_state": {"method": "r²SCAN+rVV10", "program": "dft", "energy_above_hull_meV_per_atom": 0, "magnetic_order": "none"}, "notes_on_the_results": {"notes": ["The bands have a gap of 1.59 eV, against a gap of 1.60 eV without spin–orbit coupling.", "The sums count the calculated bands' states within 1.2 eV of the band edges, with BoltzTraP2's limit on the Fermi function's argument (fd._FD_XMAX) set to 60. For the second set, our script finds the mean squared velocity at each energy in bins of 0.005 meV, on up to eight randomly shifted k-meshes.", "BoltzTraP2 interpolated the bands from 159 k-points that symmetry leaves distinct, and misses further points near the edges by about 2 meV. The crystal's lattice planes lie up to 20.2 Å apart, so each k-point near a band edge was put on a line of 16 across the zone, at right angles to those planes. As a check, the sums were repeated with lines of half as many, and with a Fourier series that is smoother from one line to the next, each time with other random shifts. That changes the given tables of Seebeck coefficients and conductivities by 5% or less, with a coefficient's size taken as at least 86 μV/K and at most 500. Any that it changes by over 5%, or doesn't give, is null, as is an axis's coefficient wherever its conductivity is. So is any mass or power factor that rests on one, or itself changes by over 10%, or whose best doping isn't settled.", "The undoped values hang on the gap, and the coefficient above all on the assumption that electrons and holes have the same relaxation time. At 900 K they hold only for a perfect crystal, since a real one's defects can outnumber so few carriers. At 300 and 600 K so few carriers cross the gap that they aren't given.", "A Seebeck coefficient is also null where the Fermi level would lie over 0.5 eV beyond the gap, which wasn't calculated."]}, "run_times": {"this_property": ["r²SCAN single point, 2 runs (12 atoms): 14 s (72 k-points) and 17 s (162 k-points) on 4 vCPUs (Intel Xeon).", "r²SCAN single point with band energies, 2 runs (12 atoms, 72 k-points): 14 s (bands at 3 k-points) and 25 s (bands at 32 k-points) on 4 vCPUs (Intel Xeon).", "r²SCAN+SOC single point with band energies, 3 runs (12 atoms, 72 k-points): from 20 s (bands at 14 k-points) to 23 s (bands at 31 k-points) on 16 vCPUs (AMD EPYC), summing to 65 s.", "r²SCAN+SOC single point with band energies (12 atoms, 72 k-points, bands at 116 k-points): 72 s on 16 vCPUs (Intel Xeon).", "BoltzTraP2, band interpolation and Boltzmann transport, 3 runs (12 atoms, 32 bands): from 25 s (91 irreducible k-points) to 50 s (159 irreducible k-points) on 4 vCPUs (AMD EPYC), summing to 2.0 min.", "Together these used 49 vCPU-minutes."]}}